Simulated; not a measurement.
{"formula": "Mn5Si3O12", "space_group": "I4_1/acd", "property": "the elastic constants, and the bulk, shear and Young's moduli", "method": {"name": "small strains, starting from the crystal as relaxed in vdW-DF2", "program": "VASP 6.6.1", "run_in": "vdW-DF2", "as_run": ["VASP strained the relaxed crystal, in vdW-DF2."], "in_general": "The cell is strained slightly along each independent direction, its atoms are relaxed, and the elastic constants are read from the stresses, in the ground state's own method and magnetic order. The moduli are Hill's means for a dense polycrystal at 0 K. They say how a perfect crystal gives at first, and nothing of when it yields or breaks. Our DFT code, VASP or ABINIT gives the forces and stresses, and our own scripts fit the constants to them. Outside our DFT code they also relax the atoms, and they correct VASP's stress for its cutoff."}, "notes": ["VASP strained the relaxed crystal, in vdW-DF2."], "structure": {"origin_choice": 2, "cell": {"a": 11.813, "c": 12.692}, "sites": [["Mn", "8b", 0, 0.25, 0.125], ["Mn", "16c", 0, 0, 0], ["Mn", "16e", 0.1214, 0, 0.25], ["Si", "8a", 0, 0.25, 0.375], ["Si", "16e", 0.3762, 0, 0.25], ["O", "32g", 0.0345, 0.0573, 0.6641], ["O", "32g", 0.0491, 0.153, 0.9588], ["O", "32g", 0.1557, 0.0324, 0.4533]], "relaxed_in": "vdW-DF2", "starting_structure": "a measured one from the Crystallography Open Database"}, "values": {"bulk_modulus_in_GPa": null, "shear_modulus_in_GPa": null, "Young's_modulus_in_GPa": null}, "notes_on_the_results": {"notes": ["Stiffness: no result. A strained cell's calculation didn't finish."]}, "run_times": {"this_calculation": ["The learned potential PET-OMat, finite-difference Hessian to precondition DFT's relaxation (80 atoms): 35 s on 4 vCPUs (AMD EPYC).", "VASP, vdW-DF2 relaxation in a fixed cell for the elastic constants, unfinished (80 atoms, 4×4×4 k-mesh, spin-polarised): 10 h on 32 vCPUs (Intel Xeon).", "Together these used 320 vCPU-hours."]}}